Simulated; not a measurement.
{"fragment": "CH3", "formula": "CH3", "covered_by": "iPr-dad*, 1 in the cell, or 0.7 a nm²", "abbreviations": {"iPr-dad": "1,4-diisopropyl-1,4-diazabutadiene, C8H16N2"}, "face": "CoSi₂(111)", "about": "Part of a network of reactions for the thermal atomic layer deposition of CoSi2 on itself. The slab was cut from the crystal at rev-vdW-DF2's lattice (a = 5.349 Å), and is 10.7 Å thick, with its lowest 50% of atoms held and Si outermost. In rev-vdW-DF2 it had the lowest surface energy of 18 endings of 9 low-index faces that aren't polar, each in its smallest cell, at chemical potentials midway between those of the film's equilibria with its two neighbouring solids. In rev-vdW-DF2's tests of this slab with Cl, CO and an adatom, a finer k-mesh than the energies' moved an energy of adsorption by up to 0.02 eV (1.6%), a wider cell (where the site was the same) by 0.01 eV (1.2%), and more held layers by 0.09 eV (7.5%), where the percentages are of those energies' mean size.", "method": "Plane-wave PAW DFT in our DFT code. rev-vdW-DF2 made the structures and vibrations, from starts that learned potentials proposed, and r²SCAN+rVV10, optB88-vdW and RPBE are single points on those structures. optB88-vdW is close kin to rev-vdW-DF2, so their agreement shows little. RPBE has no dispersion, so it binds large fragments too weakly, to the slab and to each other. A star marks what is adsorbed. Energies are electronic, with no zero-point energy unless they say so. PET-MAD ran with D3 dispersion. The slab is Co48Si96, with its lowest 72 atoms held, in a cell of 1.49 nm² by 27.5 Å, with a dipole correction. Its k-mesh is 2×2 shifted for structures and 3×3 shifted for energies, which are extrapolated from a Gaussian smearing of 0.2 eV. Each energy had a search for lower electronic states. rev-vdW-DF2's also tested for a magnet, and the other methods have spin only where it found one. In a bond or a structure the slab's atoms are marked (s) and the layer's (l), and z is from the slab's highest atom under the layer alone. Atoms count as bonded within 1.22 times the sum of their covalent radii plus 0.1 Å, and hollows of different stacking aren't told apart. Wavenumbers are with the slab held still, so by the reduced mass the stretch of a bond to one of its atoms is too low, by up to about half where that atom is much the lighter. The layer is held still too, so the stretch of a heavy atom's bond to one of its light atoms can be several times too low. The layer's copies are spectators, and whatever the equation names is added to them. Every structure has that same count, which stay whole on the slab but are arranged anew, and its energy is taken against the layer alone, as its own search arranged it, which needn't be the lowest way. What is added can squeeze the spectators into the rest of a small cell, which can cost more than on a wide face at this coverage. Only a metal atom that is added, bare or in a complex, may bond to spectators, and not if one of its ligands is their like. Any other bond to one counts as another species, and so as another step. Whether such a layer would form, or last at a process's temperature, isn't tested here.", "the_layer_alone_in_rev-vdW-DF2": {"copies_by_their_bonds": {"N to 1 Co and 1 Si (×2)": 1}}, "known_errors": ["Against 9 binding energies of H, O and small molecules on Ru, Rh and Ir, derived from measurements, the mean absolute error was 0.33 eV (29% of the mean size) in rev-vdW-DF2, 0.49 (43%) in r²SCAN+rVV10, 0.33 (29%) in optB88-vdW and 0.29 (25%) in RPBE. In rev-vdW-DF2, all of them were too strong. RPBE's error is mostly that of NH₃ and two alkanes, which it binds too weakly or not at all. In rev-vdW-DF2, 7 differences between them of over 0.2 eV (0.61 on average) were 25% off, and 100% had the right sign. So rev-vdW-DF2 missed our pass mark (0.2 eV and 25%, with differences under 50% off and 85% right in sign). Trends between faces are barely tested. No measured case had a halogen, a precursor or a large ligand, or was on Mo or a compound.", "That check is of clean faces. Among spectators only two values were checked, water's binding among O on Ru and CO's barrier to burning among O on Rh (with 0.44 of a layer, against the measured 0.5), and the mean absolute error was 0.18 eV (20% of the mean size) in rev-vdW-DF2, 0.33 (37%) in r²SCAN+rVV10, 0.18 (21%) in optB88-vdW and 0.27 (30%) in RPBE. These are too few for a pass.", "A lower arrangement may exist. A fragment that is no step's reactant has seldom had such a start.", "Of 161 random states and tops on covered faces, a search twice as long from another seed found one lower by over 0.1 eV for 29 (18%), by 1.12 eV at most, and only a higher one for 25. It found one for 1 of the 2 that had none.", "In 14 random cases with no spin in the narrower cells, VASP's r²SCAN+rVV10 gave the saddles' heights over their two ends within 0.008 eV of this program's on average (1.0% of their mean size), and 0.04 eV at worst."], "search": "The learned potential PET-MAD relaxed 68 starts, and then 32 changes to the lowest. Some were set aside, as a spectator broke up (4 starts). Another learned potential relaxed the lowest again. DFT relaxed 4 of the proposed structures.", "reaction": "CH3(g) → CH3*", "its_energy_eV": {"covered": {"rev-vdW-DF2": -2.36, "r²SCAN+rVV10": -2.32, "optB88-vdW": -2.34, "RPBE": -1.88, "range": "0.48 eV, 22% of their mean size (0.04 eV without RPBE)", "signs": "agree"}, "clean": {"rev-vdW-DF2": -2.35, "r²SCAN+rVV10": -2.34, "optB88-vdW": -2.32, "RPBE": -1.9}}, "rise_from_the_clean_face_eV": {"rev-vdW-DF2": -0.01, "r²SCAN+rVV10": 0.02, "optB88-vdW": -0.02, "RPBE": 0.01, "range": "0.04 eV, of values near zero (0.04 eV without RPBE)", "signs": "too near zero to tell"}, "in_rev-vdW-DF2": {"bonded": "C to 1 Si", "bonded_on_the_clean_face": "C to 1 Si", "bonds_to_the_slab_Å": {"C1–Si(s)": [1.91]}, "own_bonds_Å": {"C1–H2": 1.1, "C1–H3": 1.1, "C1–H4": 1.1}, "bader_charge_e": -0.62, "bader_charges_e": {"C1": -0.66, "H2": 0.02, "H3": 0.01, "H4": 0.01}, "work_function_eV": {"the_layer_alone": 4.18, "with_it": 4.1}, "to_the_nearest_spectators_Å": ["H3–H(l) 2.53"], "structure_Å": "C1 0.00 0.00 1.92; H2 0.52 0.90 2.30; H3 -1.03 -0.02 2.32; H4 0.53 -0.90 2.27; Si(s) -0.04 0.03 0.02; H(l) -3.29 1.10 2.49"}, "notes": ["Some of the clean face's values are from a cell of another width."], "run_times": ["a search for a fragment's layers with the learned potential PET-MAD (274 atoms): 5,647 s on 16 vCPUs (AMD EPYC).", "anneals by molecular dynamics, and relaxations with a learned potential, and not DFT (170 atoms): 119 s on one shared H100.", "relaxations with a learned potential, and not DFT, 2 runs (170 to 174 atoms): 1 to 2 s each on one shared H100.", "rev-vdW-DF2 relaxation of a slab in our DFT code, 9 runs (170 to 174 atoms): 204 to 687 s each on 16 vCPUs (AMD EPYC, Intel Xeon).", "rev-vdW-DF2 single point on a slab in our DFT code, with a search for lower electronic states, 4 runs (170 to 174 atoms): 102 to 1,275 s each on 16 vCPUs (AMD EPYC, Intel Xeon).", "a search for a fragment's poses with the learned potential PET-MAD (148 atoms): 307 s on 16 vCPUs (Intel Xeon).", "a search for a fragment's poses among spectators with the learned potential PET-MAD (174 atoms): 460 s on 16 vCPUs (AMD EPYC).", "r²SCAN+rVV10 single point on a slab in our DFT code, with a search for lower electronic states, 2 runs (170 to 174 atoms): 453 to 678 s each on 16 vCPUs (Intel Xeon).", "optB88-vdW single point on a slab in our DFT code, with a search for lower electronic states, 2 runs (170 to 174 atoms): 92 to 130 s each on 16 vCPUs (AMD EPYC).", "RPBE single point on a slab in our DFT code, with a search for lower electronic states, 2 runs (170 to 174 atoms): 61 to 111 s each on 16 vCPUs (AMD EPYC, Intel Xeon).", "rev-vdW-DF2 force constants of an adsorbate by finite differences in our DFT code (174 atoms): 1,263 s on 16 vCPUs (Intel Xeon)."]}